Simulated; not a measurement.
{"title": "Sb (second layer) + Si (top layer) → Sb (top layer) + Si (second layer), on Si(001)-2×1, strained by +1.5% in its plane", "sort": "direct exchange between the top two layers", "process": "epitaxy on Si from the vapour, or its doping, pretreatment or contamination", "equation": "Sb (second layer) + Si (top layer) → Sb (top layer) + Si (second layer)", "surface": "Si(001)-2×1, strained by +1.5% in its plane: rows of dimers, eight to a cell. It is clean.", "series": [{"series": "direct exchange between the top two layers, as the dopant changes (crystal: Si; face: (001)-2×1; cover: none; strain: strained by +1.5% in its plane)", "what_changes": "the dopant", "here": "Sb"}, {"series": "direct exchange between the top two layers, as the strain changes (dopant: Sb; crystal: Si; face: (001)-2×1; cover: none)", "what_changes": "the strain", "here": "strained by +1.5% in its plane"}], "method": {"slab": "The slab has 7 atomic layers, and was built, before its strain, at the bulk's r²SCAN+rVV10 lattice constants. Its lowest two layers are held, as is the underside's ending of H. The top's reconstruction and cover were chosen, and weren't tested against others. For this record DFT relaxed all but the 64 held atoms of the slab's 144 (Si₁₁₁SbH₃₂), in a periodic cell of 15.61 by 15.61 Å at 90° (2.44 nm²) that is 22.5 Å high.", "dft": "Plane-wave PAW DFT in our DFT code, with a cutoff of 510 eV (around which the plane waves fade out), the single k-point (0.25, 0.25), Gaussian smearing of 0.02 eV and a dipole correction. Structures were converged on r²SCAN+rVV10's own forces, to 0.03 eV/Å unless a doubt says otherwise, by our optimiser, in which a learned potential only chooses the next point. Each energy is then a single point with a search for lower electronic states, magnetic ones included. The values in HSE06-D3(BJ), rev-vdW-DF2 and RPBE are such single points on r²SCAN+rVV10's structures, and not those methods' own minima or saddles. RPBE has no dispersion term, so can put a state that dispersion binds, as it does a large adsorbed molecule, far too high.", "search": "Paths were searched with the potential PET-MAD (PET-MAD-S 1.6, learned from r²SCAN without spin), with D3(BJ) added. It relaxed 32 chains of images to 2 given ends, and found 32 paths, repeats included. 3 of the lowest paths were then tried in DFT. The record gives one that runs downhill from the gas if there is one, and otherwise the lowest, preferring those without side reactions. Each saddle has a negative curvature in DFT, and was followed down on both sides. A lower path, or another reaction altogether, may exist.", "zero_point_terms": "They are harmonic, from the vibrations of 7 atoms at and around the reacting bonds, with all the others held. Each is for r²SCAN+rVV10's own states, and needn't suit a method whose value is between others.", "warnings": "The optimiser's points go through the program's interface for dynamics, which can warn of a trajectory's energy whenever the search jumps to an unrelated structure. A real change of electronic state at a given structure shows against its single point, and is then listed as a doubt."}, "known_errors": ["This sort of step hasn't been checked against measurements. Where 17 of our saddles' energies from the gas were set against experiments, mostly for small molecules on silicon and metals, r²SCAN+rVV10 was off by 0.38 eV on average (70% of their mean size), and too low in 16. On the same structures the error was 0.30 eV (55%) in rev-vdW-DF2, 0.28 eV (51%) in RPBE.", "In 94 random steps of this kind, a second search with two to four times the tries found a path more than 0.1 eV lower, or one with no barrier, in 6, where barriers averaged 1.0 eV. Six slower ones hadn't ended, and neither search can find a mechanism that wasn't among its routes.", "On our structures, mostly of non-metals, VASP's single points repeated 133 of r²SCAN+rVV10's barriers to 0.008 eV on average (1% of their mean size), and 159 reaction energies to 0.012 eV (1%). A finer k-mesh moved such values by under 0.01 eV on average (under 1%), and by 0.17 eV at most.", "Energies are electronic ones, extrapolated to no smearing, with no zero-point, thermal or entropy terms and no spin–orbit coupling. They hold for this slab and coverage, and the slab's size wasn't varied for this case."], "doubts": ["Some of these results are doubtful; see the notes after them."], "reacting_bonds": {"site_and_mechanism": "the two bonded atoms swap places directly, with no adatom or vacancy to help"}, "outcome": "5 saddles were found on the path.", "values": [{"quantity": "barrier", "definition": "The energy of saddle 2 less that of the surface before the step. It's the path's largest rise from a minimum to a later saddle.", "eV": {"r²SCAN+rVV10": 1.02, "HSE06-D3(BJ)": 1.22, "RPBE": 0.89}, "zero_point_term_to_add_eV": {"r²SCAN+rVV10": -0.03}}, {"quantity": "reverse barrier", "definition": "The energy of saddle 2 less that of intermediate 4. It's the largest such rise on the way back from the path's end.", "eV": {"r²SCAN+rVV10": 2.14, "HSE06-D3(BJ)": 2.19, "rev-vdW-DF2": 1.76, "RPBE": 1.78}, "agreement": "The slab's 3 methods with dispersion span 0.43 eV, or 20% of r²SCAN+rVV10's value.", "zero_point_term_to_add_eV": {"r²SCAN+rVV10": -0.05}}, {"quantity": "reaction energy", "definition": "The energy of the path's end less that of the surface before the step. It's negative where the step releases energy. The product is the minimum in which this path ends, and may not be the lowest.", "eV": {"r²SCAN+rVV10": -1.1, "HSE06-D3(BJ)": -0.96}, "zero_point_term_to_add_eV": {"r²SCAN+rVV10": 0.02}}], "rate_constants": {"about": "log₁₀ of rates in s⁻¹ over one saddle at one site, by harmonic transition-state theory. Each takes its method's energies, and r²SCAN+rVV10's quantum vibrations of the atoms that the zero-point terms cover, with those under 50 cm⁻¹ raised to that. The spread is that of the methods with dispersion. It isn't the whole error, since tunnelling, other paths, anharmonic motion and the other atoms' entropy are left out. None is given where a barrier is too low for the theory, or from a molecule that the method binds by under 3kT. They haven't been checked against measurements, and aren't rates of growth or etching.", "tables": [{"of": "From the surface before the step over saddle 2.", "rates": [{"celsius": 400, "log10_per_second": {"r²SCAN+rVV10": 5.7, "HSE06-D3(BJ)": 4.3, "rev-vdW-DF2": 6.8, "RPBE": 6.7}, "spread_in_decades": 2.5}, {"celsius": 600, "log10_per_second": {"r²SCAN+rVV10": 7.5, "HSE06-D3(BJ)": 6.4, "rev-vdW-DF2": 8.3, "RPBE": 8.2}, "spread_in_decades": 1.9}, {"celsius": 800, "log10_per_second": {"r²SCAN+rVV10": 8.6, "HSE06-D3(BJ)": 7.7, "rev-vdW-DF2": 9.2, "RPBE": 9.2}, "spread_in_decades": 1.5}, {"celsius": 1000, "log10_per_second": {"r²SCAN+rVV10": 9.3, "HSE06-D3(BJ)": 8.5, "rev-vdW-DF2": 9.9, "RPBE": 9.8}, "spread_in_decades": 1.4}]}, {"of": "Backwards from intermediate 4 over saddle 2.", "rates": [{"celsius": 400, "log10_per_second": {"r²SCAN+rVV10": -2.3, "HSE06-D3(BJ)": -2.7, "rev-vdW-DF2": 0.5, "RPBE": 0.4}, "spread_in_decades": 3.2}, {"celsius": 600, "log10_per_second": {"r²SCAN+rVV10": 1.4, "HSE06-D3(BJ)": 1.0, "rev-vdW-DF2": 3.5, "RPBE": 3.4}, "spread_in_decades": 2.5}, {"celsius": 800, "log10_per_second": {"r²SCAN+rVV10": 3.6, "HSE06-D3(BJ)": 3.4, "rev-vdW-DF2": 5.4, "RPBE": 5.3}, "spread_in_decades": 2.0}, {"celsius": 1000, "log10_per_second": {"r²SCAN+rVV10": 5.2, "HSE06-D3(BJ)": 5.0, "rev-vdW-DF2": 6.7, "RPBE": 6.6}, "spread_in_decades": 1.7}]}]}, "notes": ["Where two minima follow each other on the path, the saddle between them wasn't located. They can differ in conformation or in bonding.", "HSE06-D3(BJ)'s values are less sure, since the program warned of the surface before the step, saddle 1, saddle 2, saddle 3, intermediate 4, saddle 4, saddle 5 and the path's end (dispersion reference change, gap may close)."], "states": {"about": "All of these are r²SCAN+rVV10's, unless a key names another method. An atom's number is its place in the cell, and a bonded neighbour is any atom within about 1.3 times the sum of the covalent radii, which at a saddle can be a mere contact. Energies count from the surface before the step, with any arriving gas far away. An imaginary wavenumber is from DFT's curvature along a direction that the optimiser's model gave, so its size is a lower limit. Bader's charges are left out where their basins were doubtful, and on a slab with covalent bonds between like atoms, where their signs can mislead. Löwdin's are on another scale, and are too positive by the electrons that their orbitals miss, as their mean shows. Atoms' moments are Hirshfeld's. A slab's gap and edges are those of the whole thin slab at its k-points, surface states and underside included, so they aren't the material's own. Those points omit Γ, so they can overstate even the slab's gap, and serve only to compare states. The dipole is the whole cell's, and is positive where its positive end is on top.", "in_order": [{"state": "the surface before the step", "is": "a minimum", "energy_eV": 0.0, "bonded_neighbours_Å": {"Sb23": "Si11 2.56, Si39 2.60, Si38 2.62, Si7 2.65", "Si11": "Si27 2.31, Si12 2.32, Sb23 2.56"}, "loewdin_charges_e": {"Sb23": 0.31, "Si11": 0.16, "mean of all atoms": 0.04}, "moments_muB": {"cell": 1.0, "Si8": 0.22, "Si11": 0.14, "Si3": 0.11}, "gap_eV": {"r²SCAN+rVV10": 0.19, "HSE06-D3(BJ)": 0.33}, "band_edges_from_the_vacuum_eV": {"r²SCAN+rVV10": {"highest_filled": -5.02, "lowest_empty": -4.83}, "HSE06-D3(BJ)": {"highest_filled": -4.97, "lowest_empty": -4.64}}, "dipole_e_Å": -0.38}, {"state": "the path's start", "is": "a minimum", "energy_eV": 0.0}, {"state": "saddle 1", "is": "a saddle", "energy_eV": 0.69, "imaginary_wavenumber_per_cm": 137, "bonded_neighbours_Å": {"Sb23": "Si11 2.54, Si7 2.59, Si38 2.64", "Si11": "Si12 2.36, Si27 2.37, Si39 2.59, Sb23 2.54"}, "loewdin_charges_e": {"Sb23": 0.24, "Si11": 0.12, "mean of all atoms": 0.04}, "moments_muB": {"cell": 1.0, "Sb23": 0.27}, "gap_eV": {"r²SCAN+rVV10": 0.16, "HSE06-D3(BJ)": 0.39}, "dipole_e_Å": -0.4, "other_bonds_since_the_reactants": "Si11–Si39 formed, and Sb23–Si39 parted"}, {"state": "intermediate 1", "is": "a minimum", "energy_eV": 0.07, "other_bonds_since_the_reactants": "Si11–Si39 formed, and Sb23–Si39 parted"}, {"state": "saddle 2", "is": "a saddle", "energy_eV": 1.02, "imaginary_wavenumber_per_cm": 75, "bonded_neighbours_Å": {"Sb23": "Si7 2.48, Si11 2.58", "Si11": "Si39 2.43, Si27 2.49, Si38 2.59, Si12 2.87, Sb23 2.58"}, "loewdin_charges_e": {"Sb23": 0.13, "Si11": 0.05, "mean of all atoms": 0.04}, "moments_muB": {"cell": 1.0, "Sb23": 0.36, "Si8": 0.28, "Si12": 0.13, "Si7": -0.12}, "gap_eV": {"r²SCAN+rVV10": 0.38, "HSE06-D3(BJ)": 0.67}, "dipole_e_Å": -0.23, "other_bonds_since_the_reactants": "Si11–Si38 and Si11–Si39 formed, and Sb23–Si38 and Sb23–Si39 parted"}, {"state": "intermediate 2", "is": "a minimum", "energy_eV": 0.99, "other_bonds_since_the_reactants": "Si11–Si38 and Si11–Si39 formed, and Si11–Si12, Sb23–Si38 and Sb23–Si39 parted"}, {"state": "intermediate 3", "is": "a minimum", "energy_eV": 0.61, "other_bonds_since_the_reactants": "Si11–Si38, Si11–Si39 and Si12–Sb23 formed, and Si11–Si12, Sb23–Si38 and Sb23–Si39 parted"}, {"state": "saddle 3", "is": "a saddle", "energy_eV": 0.78, "imaginary_wavenumber_per_cm": 144, "bonded_neighbours_Å": {"Sb23": "Si11 2.58, Si7 2.69, Si12 2.74", "Si11": "Si39 2.38, Si38 2.42, Si7 2.61, Si27 2.90, Sb23 2.58"}, "loewdin_charges_e": {"Sb23": 0.19, "Si11": 0.02, "mean of all atoms": 0.04}, "moments_muB": {"cell": 1.0, "Si12": 0.5, "Si8": 0.42, "Si16": -0.23, "Si4": -0.15}, "gap_eV": {"r²SCAN+rVV10": 0.26, "HSE06-D3(BJ)": 0.53}, "dipole_e_Å": -0.11, "other_bonds_since_the_reactants": "Si7–Si11, Si11–Si38, Si11–Si39 and Si12–Sb23 formed, and Si11–Si12, Sb23–Si38 and Sb23–Si39 parted"}, {"state": "intermediate 4", "is": "a minimum", "energy_eV": -1.11, "bonded_neighbours_Å": {"Sb23": "Si27 2.62, Si11 2.63, Si12 2.65", "Si11": "Si7 2.33, Si39 2.35, Si38 2.39, Sb23 2.63"}, "loewdin_charges_e": {"Sb23": 0.14, "Si11": 0.03, "mean of all atoms": 0.04}, "moments_muB": {"cell": 1.0, "Si12": 0.57, "Si7": 0.43, "Si8": -0.4}, "gap_eV": {"r²SCAN+rVV10": 0.4, "HSE06-D3(BJ)": 0.74}, "dipole_e_Å": -0.25, "other_bonds_since_the_reactants": "Si7–Si11, Si11–Si38, Si11–Si39, Si12–Sb23 and Sb23–Si27 formed, and Si7–Sb23, Si11–Si12, Si11–Si27, Sb23–Si38 and Sb23–Si39 parted"}, {"state": "saddle 4", "is": "a saddle", "energy_eV": -1.03, "imaginary_wavenumber_per_cm": 139, "bonded_neighbours_Å": {"Sb23": "Si27 2.61, Si11 2.63, Si12 2.65", "Si11": "Si39 2.34, Si7 2.37, Si38 2.40, Sb23 2.63"}, "loewdin_charges_e": {"Sb23": 0.14, "Si11": 0.05, "mean of all atoms": 0.04}, "moments_muB": {"cell": 1.0, "Si12": 0.58, "Si3": 0.32, "Si4": -0.29}, "gap_eV": {"r²SCAN+rVV10": 0.31, "HSE06-D3(BJ)": 0.61}, "dipole_e_Å": -0.26, "other_bonds_since_the_reactants": "Si7–Si11, Si11–Si38, Si11–Si39, Si12–Sb23 and Sb23–Si27 formed, and Si7–Sb23, Si11–Si12, Si11–Si27, Sb23–Si38 and Sb23–Si39 parted"}, {"state": "intermediate 5", "is": "a minimum", "energy_eV": -1.08, "other_bonds_since_the_reactants": "Si7–Si11, Si11–Si38, Si11–Si39, Si12–Sb23 and Sb23–Si27 formed, and Si7–Sb23, Si11–Si12, Si11–Si27, Sb23–Si38 and Sb23–Si39 parted"}, {"state": "saddle 5", "is": "a saddle", "energy_eV": -1.07, "imaginary_wavenumber_per_cm": 99, "bonded_neighbours_Å": {"Sb23": "Si27 2.61, Si11 2.63, Si12 2.65", "Si11": "Si39 2.34, Si7 2.38, Si38 2.40, Sb23 2.63"}, "loewdin_charges_e": {"Sb23": 0.14, "Si11": 0.05, "mean of all atoms": 0.04}, "moments_muB": {"cell": 1.0, "Si12": 0.57, "Si16": -0.26, "Si15": 0.26}, "gap_eV": {"r²SCAN+rVV10": 0.32, "HSE06-D3(BJ)": 0.63}, "dipole_e_Å": -0.27, "other_bonds_since_the_reactants": "Si7–Si11, Si11–Si38, Si11–Si39, Si12–Sb23 and Sb23–Si27 formed, and Si7–Sb23, Si11–Si12, Si11–Si27, Sb23–Si38 and Sb23–Si39 parted"}, {"state": "the path's end", "is": "a minimum", "energy_eV": -1.1, "bonded_neighbours_Å": {"Sb23": "Si27 2.62, Si11 2.63, Si12 2.65", "Si11": "Si39 2.34, Si7 2.38, Si38 2.40, Sb23 2.63"}, "loewdin_charges_e": {"Sb23": 0.13, "Si11": 0.05, "mean of all atoms": 0.04}, "moments_muB": {"cell": 1.0, "Si12": 0.56, "Si15": 0.44, "Si16": -0.41}, "gap_eV": {"r²SCAN+rVV10": 0.41, "HSE06-D3(BJ)": 0.74}, "dipole_e_Å": -0.27, "other_bonds_since_the_reactants": "Si7–Si11, Si11–Si38, Si11–Si39, Si12–Sb23 and Sb23–Si27 formed, and Si7–Sb23, Si11–Si12, Si11–Si27, Sb23–Si38 and Sb23–Si39 parted"}]}, "structures": {"about": "Positions in Å of the reacting groups and the atoms that hold them, with the vacuum along +z. The slab is periodic in its plane, so two bonded atoms may be printed a cell apart. The minima and saddles are r²SCAN+rVV10's.", "the path's start": "Si7 8.58 3.70 15.35; Si11 8.93 8.00 14.48; Si12 11.14 7.82 15.15; Sb23 7.87 5.76 13.83; Si27 7.91 9.94 13.73; Si38 5.68 5.86 12.39; Si39 9.85 5.84 12.15", "saddle 1": "Si7 8.64 3.53 15.31; Si11 8.96 7.64 14.15; Si12 11.09 7.78 15.16; Sb23 7.42 5.64 14.43; Si27 7.96 9.73 13.61; Si38 5.71 5.80 12.42; Si39 9.82 6.04 12.30", "saddle 2": "Si7 8.68 3.69 14.82; Si11 8.00 6.95 13.73; Si12 10.61 7.66 14.69; Sb23 7.02 5.38 15.53; Si27 7.85 9.43 13.55; Si38 5.91 5.99 12.52; Si39 9.76 6.01 12.35", "saddle 3": "Si7 8.81 4.24 14.64; Si11 7.96 6.47 13.57; Si12 11.17 7.53 15.06; Sb23 8.79 6.55 16.01; Si27 7.82 9.37 13.59; Si38 5.86 5.94 12.49; Si39 9.82 5.93 12.19", "saddle 4": "Si7 8.40 3.90 15.05; Si11 7.93 5.79 13.70; Si12 11.00 7.83 14.84; Sb23 8.40 7.79 15.35; Si27 7.91 9.72 13.66; Si38 5.85 5.86 12.49; Si39 9.73 5.87 12.20", "saddle 5": "Si7 8.45 3.91 15.10; Si11 7.94 5.77 13.70; Si12 11.00 7.80 14.88; Sb23 8.40 7.76 15.35; Si27 7.90 9.71 13.68; Si38 5.86 5.85 12.50; Si39 9.73 5.86 12.19", "the path's end": "Si7 8.44 3.90 15.09; Si11 7.93 5.77 13.70; Si12 10.98 7.79 14.88; Sb23 8.36 7.77 15.34; Si27 7.91 9.74 13.68; Si38 5.86 5.85 12.49; Si39 9.72 5.87 12.19"}, "notes_on_the_results": {"doubts": ["In at least one state a bare dimer is flat, with opposed spins, where the clean face's are buckled. ", "The single point of intermediate 4 has a force of 0.10 eV/Å, where the run that made its structure had 0.02.", "The program warned of the electronic state or energy of saddle 4 (unconfirmed state)."]}, "run_times": ["r²SCAN+rVV10 relaxation in our DFT code, with the learned potential PET-MAD choosing the steps, 5 runs (144 atoms): 219 to 1,011 s each on 16 vCPUs (AMD EPYC).", "r²SCAN+rVV10 single point in our DFT code, with a search for lower electronic states, 17 runs (144 atoms): 181 to 808 s each on 16 vCPUs (AMD EPYC, Intel Xeon).", "search for the step's paths with the learned potential PET-MAD and D3(BJ) (144 atoms): 4,752 s on 16 vCPUs (AMD EPYC).", "r²SCAN+rVV10 search for saddles and their ends in our DFT code, with the learned potential PET-MAD choosing the steps (144 atoms): 17,385 s on 16 vCPUs (AMD EPYC).", "rev-vdW-DF2 single point in our DFT code, with a search for lower electronic states (144 atoms): 176 s on 16 vCPUs (AMD EPYC).", "RPBE single point in our DFT code, with a search for lower electronic states (144 atoms): 142 s on 16 vCPUs (Intel Xeon).", "HSE06-D3(BJ) single point in our DFT code, with a search for lower electronic states (144 atoms): 23 s on one H200.", "rev-vdW-DF2 single points on 7 structures in our DFT code, with a search for lower electronic states (144 atoms): 1,586 s on 16 vCPUs (AMD EPYC).", "RPBE single points on 7 structures in our DFT code, with a search for lower electronic states (144 atoms): 1,174 s on 16 vCPUs (AMD EPYC).", "HSE06-D3(BJ) single points on 7 structures in our DFT code, with a search for lower electronic states (144 atoms): 151 s on one H200.", "r²SCAN+rVV10 force constants by finite differences in our DFT code, 8 runs (144 atoms): 1,367 to 1,917 s each on 16 vCPUs (AMD EPYC)."]}